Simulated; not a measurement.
{"formula": "TlBiZn2Cl8", "space_group": "R-3", "property": "relaxed structure and formation energy", "method": {"name": "r²SCAN+rVV10", "program": "dft"}, "notes": ["The values with spin–orbit coupling rest on a further run, with no atom moved. All the others leave it out. In our tests on four compounds of Pb, formation energies lay 0.12 eV per atom below measured enthalpies on average without the coupling, and 0.03 below with it.", "The hull is built from a list of measured and predicted phases of these elements, in the same method. Most of those were relaxed by a learned potential and then loosely by DFT, which in a few left the potential's cell as it was.", "Without spin–orbit coupling, which lowers free atoms of Tl, Pb, Bi and Po, the cohesive energy is too high.", "A label such as Cl1 counts that element's sites, in the structure's order.", "Our list of phases has no other structure of this formula, so none was compared.", "Without spin–orbit coupling, the gap in r²SCAN+rVV10 of a compound of Pb, Bi or Po can be far wider than the real one, as it is in PbTe and Bi₂Te₃.", "With spin–orbit coupling a gap in r²SCAN+rVV10 is usually too narrow, so it needn't be nearer the real one than the gap without."], "structure": {"cell": {"a": 6.32, "c": 27.235}, "sites": [["Tl", "3a", 0, 0, 0], ["Bi", "3b", 0, 0, 0.5], ["Zn", "6c", 0, 0, 0.2555], ["Cl", "6c", 0, 0, 0.3356], ["Cl", "18f", 0.0092, 0.3174, 0.8912]], "relaxed_in": "r²SCAN+rVV10", "before_relaxation": {"source": "a calculated one from the Alexandria database", "space_group": "R-3", "cell": {"a": 6.483, "c": 29.29}, "sites": [["Tl", "3a", 0, 0, 0], ["Bi", "3b", 0, 0, 0.5], ["Zn", "6c", 0, 0, 0.25], ["Cl", "6c", 0, 0, 0.3254], ["Cl", "18f", 0.0038, 0.3247, 0.8888]]}}, "values": {"formation_energy_eV_per_atom": -1.305, "energy_above_hull_meV_per_atom": 37, "cohesive_energy_eV_per_atom": 2.87, "band_gap_eV": 3.68, "gap_is_direct": false, "least_direct_gap_eV": 3.72, "density_g_per_cm3": 4.38, "volume_Å3_per_atom": 26.17, "magnetic_order": "none", "formation_energy_with_spin_orbit_eV_per_atom": -1.251, "band_gap_with_spin_orbit_eV": 2.72, "least_direct_gap_with_spin_orbit_eV": 2.77, "dimensions_of_bonding": 3, "is_polar": false, "nearest_neighbours_Å": {"Zn–Cl": 2.18, "Bi–Cl": 2.72, "Tl–Cl": 3.56}, "neighbours": {"Tl": "12 Cl (6 at 3.56 and 6 at 3.65 Å) [TlCl₁₂ cuboctahedron]", "Bi": "6 Cl at 2.72 Å [BiCl₆ octahedron]", "Zn": "4 Cl (1 at 2.18 and 3 at 2.29 Å) [ZnCl₄ tetrahedron]", "Cl1": "1 Zn at 2.18 Å and 3 Tl at 3.65 Å", "Cl2": "1 Zn at 2.29 Å, 1 Bi at 2.72 Å (Zn–Cl–Bi 121°) and 1 Tl at 3.56 Å"}, "lowest_mixture_of_other_formulas": [{"formula": "ZnCl2", "space_group": "P4_2/nmc", "share_of_atoms": 0.5, "formation_energy_eV_per_atom": -1.424, "structure_is_from": "the Materials Project"}, {"formula": "Tl2BiCl5", "space_group": "Pnma", "share_of_atoms": 0.333, "formation_energy_eV_per_atom": -1.276, "structure_is_from": "Alexandria"}, {"formula": "BiCl3", "space_group": "Cmc2_1", "share_of_atoms": 0.167, "formation_energy_eV_per_atom": -1.23, "structure_is_from": "our own calculations"}], "energy_above_that_mixture_meV_per_atom": 37}, "notes_on_the_results": {"notes": ["DFT reaches this structure both by itself and after a learned potential has taken the relaxation's first steps. No distortion of lower symmetry was looked for, except any that an order of spins or orbitals brings, so the crystal may be unstable against one.", "Through its 12 Cl, Tl shares edges with 6 Tl and 6 Zn, and corners with 6 Bi. Through its 6 Cl, Bi shares corners with 6 Tl and 6 Zn. Through its 4 Cl, Zn shares edges with 3 Tl, and corners with 3 Bi.", "The formation energy is relative to hcp Tl, rhombohedral Bi, hcp Zn and Cl₂ molecules.", "No moments survive from a start with parallel spins.", "The band gap is indirect, from a point near k = (0.65, −0.33, 0.52) to the zone-boundary point k = (0, 0.5, 1). The least direct gap lies at a point near k = (0.53, −0.43, 1.17). Here k is in the reciprocal axes of the conventional cell."], "on_the_method": {"known_error": "On compounds with a large volume per atom in our tests, it missed measured formation enthalpies by 0.06 eV per atom and volumes by 1.7% on average. Its competing phases and elements may have used any of our builds. Put on one zero, their energies agreed within 0.13 meV per atom in nine of ten, but about one magnetic run in fifty ended in another state."}}, "run_times": {"relaxation_and_ground_state": ["The learned potential PET-MAD, first guess at the structure, which DFT may not use (12 atoms): 9 s on 4 vCPUs (AMD EPYC).", "r²SCAN+rVV10 single point, 3 runs (12 atoms): from 9 s (25 k-points) to 12 s (32 k-points, spin-polarised) on 4 vCPUs (Intel Xeon), summing to 32 s.", "r²SCAN+rVV10 relaxation, 2 runs (12 atoms): 5 s (32 k-points, 8 steps) and 8 s (196 k-points, 2 steps) on 16 vCPUs.", "r²SCAN+rVV10 relaxation, 2 runs (12 atoms, 25 k-points): 10 s (2 steps) and 25 s (7 steps) on 4 vCPUs (Intel Xeon).", "r²SCAN+rVV10 single point with band energies, 2 runs (12 atoms, 32 k-points): 4 s (bands at 38 k-points) and 5 s (bands at 52 k-points) on 16 vCPUs.", "r²SCAN+rVV10 single point with band energies (12 atoms, 32 k-points, bands at 30 k-points): 11 s on 4 vCPUs (Intel Xeon).", "r²SCAN+rVV10+SOC single point with band energies, 2 runs (12 atoms, 25 k-points): 8 s (with a search for the band edges over many further k-points) and 9 s (bands at 12 k-points) on 16 vCPUs (Intel Xeon).", "Together these used 16 vCPU-minutes."]}}